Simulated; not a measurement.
{"formula": "K4La3PuO8", "space_group": "R-3m", "property": "band gap", "method": {"name": "HSE06, without phonons or spin–orbit coupling", "program": "dft", "known_error": "We have no test on such magnets, and in our tests on four magnetic dioxides of actinides HSE06 missed the measured gap by 0.3 eV on average."}, "notes": ["Whether the gap is direct is left open, since the calculated cell is nearly 4 copies of a smaller one, whose bands it folds together.", "Spin–orbit coupling, which is left out, splits a partly filled f shell, and may change this gap markedly.", "The remaining notes are on the crystal's structure and ground state.", "A partly filled 5f shell has several states in r²SCAN, and a calculation can end in one that is up to 0.1 eV per atom above the lowest, with another gap and another ranking of the magnetic orders.", "r²SCAN puts the filled 5f levels of plutonium too high and the empty ones too low, so the real gap may be much wider than r²SCAN's, as it was by 1.5 to 2 eV in our tests of three dioxides.", "r²SCAN can choose the wrong magnetic order, or give one to a crystal that really has none."], "caution": "The crystal's structure or ground state is in some doubt; see the notes after the results.", "structure": {"cell": {"a": 7.373, "c": 18.639}, "sites": [["K", "3a", 0, 0, 0], ["K", "9e", 0.5, 0, 0], ["La", "9d", 0.5, 0, 0.5], ["Pu", "3b", 0, 0, 0.5], ["O", "6c", 0, 0, 0.2311], ["O", "18h", 0.1634, 0.8366, 0.5641]], "relaxed_in": "r²SCAN", "starting_structure": "a calculated one from the Alexandria database"}, "values": {"band_gap_eV": 2.6, "gap_type": null, "least_direct_gap_eV": null, "band_gap_with_spin_orbit_eV": null}, "ground_state": {"method": "r²SCAN", "program": "dft", "energy_above_hull_meV_per_atom": 2, "band_gap_eV": 1.02, "band_gap_with_spin_orbit_eV": 0.92, "magnetic_order": "ferromagnetic", "kind_of_order_is_decided_in_this_method": false}, "notes_on_the_results": {"notes": ["HSE06 with spin–orbit coupling isn't set up here for magnets. The change that the coupling makes in r²SCAN would leave a gap of 2.49 eV, but what it does to this partly filled shell there needn't hold in HSE06.", "The remaining notes are on the crystal's structure and ground state.", "The ground state's moments on plutonium are the spins alone, without the orbital moments that spin–orbit coupling brings. The real moments on plutonium, and their order, may be quite different, or they may vanish.", "The magnetic order is undecided, since the lowest states are too close to rank with confidence. The spins lie 7.4 Å or more apart and hardly couple, so they would be paramagnetic at all but the lowest temperatures."]}, "run_times": {"this_property": ["HSE06 single point with band energies, 2 runs (16 atoms, 3×3×3 k-mesh, bands at 7 k-points, spin-polarised): 5.8 to 7.0 min each on 16 vCPUs (Intel Xeon).", "PBEsol+U single point, 2 runs (16 atoms, 2×2×2 k-mesh, spin-polarised): 10 to 18 s each on 4 vCPUs (Intel Xeon).", "PBEsol+U search for the lowest filling of the orbitals (16 atoms, 2×2×2 k-mesh, spin-polarised, light settings): 40 s on 4 vCPUs (Intel Xeon).", "Together these used 3.5 vCPU-hours."]}}